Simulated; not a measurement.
{"formula": "MnFe14Si", "space_group": "Cmmm", "property": "magnetic moments under pressure", "method": {"name": "r²SCAN, from cells of slightly less and more volume with the shape and atoms relaxed, at 0 K", "program": "dft", "known_error": "In our tests of r²SCAN on three strongly magnetic metals, the net moment's fall with pressure was within 12% of the measured one in two of them, but three times too small in YFe₂, and in 29 crystals whose d ln m/d ln V was 1 or more, another meta-GGA found no magnetic order in half, and typically differed by a factor of two in the rest."}, "notes": ["The remaining notes are on the crystal's structure and ground state.", "r²SCAN puts the magnetic metals Cr, Fe and Co too low in energy beside many of their compounds, so one that has been made can seem unstable, most of all where that element is among its competing phases.", "r²SCAN can give a metal moments that are too large, or that the real one lacks, and can choose the wrong order."], "structure": {"cell": {"a": 5.75, "b": 8.072, "c": 8.079}, "sites": [["Mn", "2a", 0, 0, 0], ["Fe", "2c", 0.5, 0, 0.5], ["Fe", "2d", 0, 0, 0.5], ["Fe", "4e", 0.25, 0.25, 0], ["Fe", "4f", 0.25, 0.25, 0.5], ["Fe", "8n", 0, 0.2502, 0.2464], ["Fe", "8o", 0.2511, 0, 0.254], ["Si", "2b", 0.5, 0, 0]], "relaxed_in": "r²SCAN", "starting_structure": "a calculated one from the Alexandria database"}, "values": {"log_moment_slope_with_log_volume": 0.79, "hydrostatic_bulk_modulus_GPa": 157}, "ground_state": {"method": "r²SCAN", "program": "dft", "energy_above_hull_meV_per_atom": 37, "magnetic_order": "ferromagnetic"}, "notes_on_the_results": {"notes": ["With 2% less and more volume (steps of 0.02 in ln V), and the shape and atoms relaxed, in the same magnetic order, the pressure changes by +3.44 and −2.83 GPa, which is a bulk modulus of 157 GPa. Each 1% of volume changes a by 0.31%, b by 0.36% and c by 0.33%.", "The integral of the spin density's size, which is 2.71 μB per atom, changes by −1.46% when squeezed and by +1.72% when stretched, so d ln m/d ln V is 0.79. The net moment changes by −0.489 and +0.639 μB per formula unit."]}, "run_times": {"this_property": ["r²SCAN relaxation in a fixed cell, 8 runs (16 atoms, 500 k-points, spin-polarised): from 34 s to 2.4 min (both of those: 3 steps) on 16 vCPUs, summing to 9.2 min."]}}